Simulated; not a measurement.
{"formula": "LiCe3Pa3S8", "space_group": "R-3m", "property": "electric field gradients and quadrupole couplings", "method": {"name": "r²SCAN", "program": "dft", "known_error": "In our tests on 74 crystals, none a known magnet or with a U, 83 quadrupole couplings lay typically 10% from the measured ones, but small ones can be far off, and in four salts with nearly degenerate d orbitals Fe's Mössbauer splittings were mostly 1.6 to 3 times too large."}, "notes": ["The gradients are for atoms at rest. Vzz is the tensor's principal value of largest size. A coupling is the size of eQVzz/h, for the isotope's tabulated quadrupole moment Q (Stone, IAEA, INDC(NDS)-0833, 2021). A site's number counts its element's sites in the structure's order.", "Spin–orbit coupling is left out, which can move the gradients at and beside Ce and Pa. In our tests it moved some heavy elements' by next to nothing, and Bi's in Bi₂Se₃ by over half.", "The gradients are those of the magnetic state, whose order, uneven filling of the orbitals or slight distortion can give a site a gradient or an asymmetry that the structure's symmetry forbids. Where it makes a site's atoms differ, the largest is given. An NQR line leaves out the hyperfine field of that order, which would split it.", "The remaining notes are on the crystal's structure and ground state.", "Few compounds of Pa have been made, so a missing competing phase is likelier than usual.", "r²SCAN leaves the 4f electron of trivalent Ce at the Fermi level, which can make an insulator a metal. A partly filled 4f shell has several states in r²SCAN, and a calculation can end in one that is up to 0.1 eV per atom above the lowest.", "A partly filled 5f shell has several states in r²SCAN, and a calculation can end in one that is up to 0.1 eV per atom above the lowest, with another gap and another ranking of the magnetic orders.", "r²SCAN puts the filled 5f levels of protactinium too high and the empty ones too low, which can close a gap, and then makes its magnetic order unreliable.", "r²SCAN can give a metal moments that are too large, or that the real one lacks, and can choose the wrong order."], "caution": "Some of these results are doubtful; see the notes after them.", "structure": {"cell": {"a": 7.873, "c": 19.955}, "sites": [["Li", "3a", 0, 0, 0], ["Ce", "9d", 0.5, 0, 0.5], ["Pa", "9e", 0.5, 0, 0], ["S", "6c", 0, 0, 0.2532], ["S", "18h", 0.1649, 0.8351, 0.078]], "relaxed_in": "r²SCAN", "starting_structure": "a calculated one from the Alexandria database"}, "values": {"sites": {"Li": {"Vzz_1e21_V_per_m2": 0.0}, "Ce": {"Vzz_1e21_V_per_m2": null}, "Pa": {"Vzz_1e21_V_per_m2": null}, "S1": {"Vzz_1e21_V_per_m2": -0.16, "asymmetry": 0.0, "isotope": "33S", "quadrupole_coupling_size_MHz": 0.263, "highest_NQR_line_MHz": 0.132}, "S2": {"Vzz_1e21_V_per_m2": -0.27, "asymmetry": 0.61, "isotope": "33S", "quadrupole_coupling_size_MHz": 0.461, "highest_NQR_line_MHz": 0.245}}}, "ground_state": {"method": "r²SCAN", "program": "dft", "energy_above_hull_meV_per_atom": 44, "magnetic_order": "ferromagnetic", "kind_of_order_is_decided_in_this_method": false}, "notes_on_the_results": {"notes": ["In 10²¹ V/m², Vzz comes out as −3.28 (asymmetry 0.95) at Ce and −11.1 (asymmetry 0.62) at Pa. That isn't given as a value, since the f shell may be partly filled, and this calculation can't be relied on for which of its orbitals are filled.", "At Li, Vzz is under 0.005 in size, and is counted as zero.", "At S1 and S2, a coarser mesh of k-points may change the gradient by up to a quarter, or by 0.04 × 10²¹ V/m² where it is small.", "Where the asymmetry is near 1, Vzz's sign and axis say little.", "The remaining notes are on the crystal's structure and ground state.", "The ground state's moments on protactinium are the spins alone, without the orbital moments that spin–orbit coupling brings. The real moments on protactinium, and their order, may be quite different, or they may vanish.", "The magnetic order is undecided, since the lowest states are too close to rank with confidence."]}, "run_times": {"this_property": ["r²SCAN single point with electric field gradients, 2 runs (15 atoms, spin-polarised): 4.2 min (8×8×8 k-mesh) and 8.6 min (320 k-points) on 16 vCPUs."]}}